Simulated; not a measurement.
{"formula": "Rb2MnF4", "space_group": "I4/mmm", "property": "phonon spectrum", "method": {"name": "harmonic phonons by finite displacements in r²SCAN+U", "program": "The DFT code for the forces and phonopy 4.13 for the interpolation, with our own scripts for the force constants and sums", "known_error": "In our tests of r²SCAN on magnetic insulators, mostly with a U, the highest optical frequency at Γ, without any longitudinal shift, was typically 1% from the measured one and at worst 35% (17 crystals), and the entropy, which lacks the spins' part, up to 22% too low (4)."}, "notes": ["The force constants are from frozen waves at 8 distinct wavevectors, on a superlattice that is at least 11 Å across.", "Its magnetic state has less symmetry than its space group, as has any distortion that comes with it, which can split modes, and where it makes two kinds of one named point, the softer is listed.", "The LO–TO splitting is from Born charges and ε∞ found by perturbation theory with PBEsol+U, on the crystal as relaxed in PBEsol+U, with a U of 3.9 eV on Mn, so the longitudinal modes and the highest frequency are less sure than the rest.", "The optical frequencies at Γ are without the shift of the longitudinal modes.", "The sums over the modes are given whether or not the crystal survives to each temperature, and leave out anharmonicity, thermal expansion and the spins' part.", "An instability between the calculated wavevectors could be missed, as could a weak one to a uniform strain.", "The Debye temperature is that of a Debye spectrum with the same mean frequency, and can lie far from the usual one, which rests on the sound waves.", "The dispersion's lines are in the reciprocal axes of the conventional cell, and run from Γ up to the wave that doubles the primitive cell. A point with * is interpolated, which is least sure for the lowest branches, and can make a real mode imaginary. At ζ = 0 the longitudinal modes have their shift for that direction. The moments make some equivalent directions unlike. Each line is only one of those, and its indices don't say which.", "Wavevectors q are in the reciprocal axes of the conventional cell.", "The remaining notes are on the crystal's structure and ground state.", "In our tests on five chlorides and bromides, the gap in r²SCAN with a U was up to 1.5 eV too narrow. We have tested no fluoride, whose gap may be several eV too narrow.", "r²SCAN+U can choose the wrong magnetic order, or give one to a crystal that really has none."], "values": {"has_imaginary_modes": false, "highest_frequency_cm-1": 473, "optical_frequencies_at_gamma_cm-1": [72, 72, 101, 101, 118, 130, 138, 138, 140, 140, 162, 186, 186, 243, 328, 329, 391, 391], "highest_longitudinal_frequency_at_gamma_cm-1": 444, "frequencies_at_zone_boundary_cm-1": {"q = (0, 0, 1)": [31, 31, 63, 63, 87, 103, 103, 104, 125, 136, 136, 142, 142, 162, 186, 186, 254, 358, 391, 391, 394], "q = (1/2, 0, 1/2)": [66, 68, 72, 79, 88, 93, 105, 109, 132, 143, 154, 166, 171, 182, 202, 228, 278, 289, 341, 389, 433], "q = (1/2, 1/2, 0)": [75, 77, 82, 85, 87, 93, 98, 101, 112, 137, 150, 155, 204, 207, 232, 261, 262, 270, 310, 332, 473]}, "dispersion_cm-1": {"(ζ, 0, 0)": {"ζ = 0": [0, 0, 0, 72, 72, 101, 118, 121, 130, 138, 140, 140, 142, 163, 186, 243, 252, 328, 329, 391, 444], "ζ = 1/4*": [39, 42, 71, 73, 77, 98, 105, 118, 136, 142, 148, 148, 166, 183, 185, 236, 255, 313, 330, 390, 443], "ζ = 1/2*": [66, 68, 70, 82, 87, 93, 107, 107, 132, 143, 154, 166, 171, 182, 202, 230, 267, 302, 338, 389, 433], "ζ = 3/4*": [51, 59, 65, 69, 99, 100, 103, 107, 133, 137, 138, 152, 155, 183, 184, 238, 246, 296, 364, 390, 438], "ζ = 1": [31, 31, 63, 63, 87, 103, 103, 104, 125, 136, 136, 142, 142, 162, 186, 186, 254, 358, 391, 391, 394]}, "(ζ, ζ, 0)": {"ζ = 0": [0, 0, 0, 72, 72, 101, 118, 121, 130, 138, 140, 140, 142, 163, 186, 243, 252, 328, 329, 391, 444], "ζ = 1/8*": [26, 35, 55, 72, 76, 106, 109, 127, 128, 139, 139, 147, 152, 175, 191, 239, 251, 319, 329, 381, 452], "ζ = 1/4*": [52, 58, 74, 81, 82, 101, 115, 119, 122, 132, 153, 154, 183, 191, 213, 228, 249, 302, 331, 357, 465], "ζ = 3/8*": [70, 71, 79, 83, 85, 101, 104, 112, 113, 133, 154, 154, 203, 212, 219, 244, 250, 285, 327, 332, 471], "ζ = 1/2": [75, 77, 82, 85, 87, 93, 98, 101, 112, 137, 150, 155, 204, 207, 232, 261, 262, 270, 310, 332, 473]}, "(0, 0, ζ)": {"ζ = 0": [0, 0, 0, 72, 72, 101, 101, 118, 138, 138, 140, 140, 157, 163, 186, 186, 256, 329, 391, 391, 411], "ζ = 1/4*": [11, 11, 27, 71, 71, 101, 101, 116, 137, 137, 141, 141, 154, 163, 186, 186, 255, 333, 391, 391, 410], "ζ = 1/2*": [20, 20, 52, 68, 68, 102, 102, 112, 136, 136, 142, 142, 145, 162, 186, 186, 255, 342, 391, 391, 405], "ζ = 3/4*": [28, 28, 65, 65, 75, 102, 102, 107, 132, 136, 136, 142, 142, 162, 186, 186, 254, 353, 391, 391, 398], "ζ = 1": [31, 31, 63, 63, 87, 103, 103, 104, 125, 136, 136, 142, 142, 162, 186, 186, 254, 358, 391, 391, 394]}}, "density_of_states": {"bin_width_cm-1": 25, "percent_of_modes": [0, 2, 11, 13, 14, 12, 8, 7, 6, 4, 4, 3, 2, 5, 2, 2, 0, 2, 3]}, "mean_frequency_cm-1": 179, "mean_frequency_by_element_cm-1": {"Rb": 85, "Mn": 213, "F": 217}, "debye_temperature_of_the_mean_frequency_K": 343, "widest_gap_cm-1": 0, "zero_point_energy_meV_per_atom": 33.2, "vibrational_free_energy_meV_per_atom": {"50 K": 33, "100 K": 28, "200 K": 9, "298 K": -22, "600 K": -157, "1000 K": -396}, "vibrational_entropy_J_per_K_mol_atoms": {"50 K": 4.1, "100 K": 12.2, "200 K": 25.1, "298 K": 34.0, "600 K": 50.7, "1000 K": 63.3}, "isochoric_heat_capacity_J_per_K_mol_atoms": {"50 K": 8.0, "100 K": 15.5, "200 K": 21.2, "298 K": 23.1, "600 K": 24.4, "1000 K": 24.8}, "isochoric_specific_heat_at_298_K_J_per_g_K": 0.535, "mean_on_site_force_constant_N_per_m": {"Rb": 41, "Mn": 175, "F": 66}, "rms_displacement_along_one_axis_at_298_K_Å": {"Rb": 0.127, "Mn": 0.093, "F": 0.137}, "rms_displacement_along_one_axis_at_0_K_Å": {"Rb": 0.051, "Mn": 0.044, "F": 0.073}, "rms_displacement_by_axis_at_298_K_Å": {"Rb": {"c": 0.115, "perpendicular to c": 0.133}, "Mn": {"c": 0.102, "perpendicular to c": 0.088}, "F": {"c": 0.131, "perpendicular to c": 0.14}}}, "structure": {"cell": {"a": 4.235, "c": 13.855}, "sites": [["Rb", "4e", 0, 0, 0.3534], ["Mn", "2a", 0, 0, 0], ["F", "4c", 0, 0.5, 0], ["F", "4e", 0, 0, 0.1526]], "relaxed_in": "r²SCAN+U (U = 1.7 eV on Mn)", "starting_structure": "a calculated one from the Materials Project"}, "ground_state": {"method": "r²SCAN+U", "program": "dft", "energy_above_hull_meV_per_atom": 0, "magnetic_order": "antiferromagnetic"}, "notes_on_the_results": {"notes": ["The zone's boundary is listed only where a wave doubles the cell. The softest mode there has 54% of its kinetic energy on Rb, 26% on F and 20% on Mn, and moves the atoms mostly perpendicular to c.", "The spectrum has no gap wider than 6 cm⁻¹.", "The forces are those of its calculated antiferromagnetic order at 0 K."]}, "run_times": {"this_property": ["r²SCAN+U single point (14 atoms, 48 k-points, spin-polarised): 30 s on 4 vCPUs (Intel Xeon).", "r²SCAN+U single point, 51 runs (spin-polarised): from 10 s (14 atoms, 48 k-points) to 52 s (28 atoms, 24 k-points) on 16 vCPUs, summing to 19 min.", "PBEsol+U single point, 2 runs (14 atoms, spin-polarised): 7 s (36 k-points) and 25 s (160 k-points) on 4 vCPUs (Intel Xeon).", "PBEsol+U relaxation (14 atoms, 36 k-points, spin-polarised, 5 steps): 16 s on 4 vCPUs (Intel Xeon).", "PBEsol+U single point with band energies, 2 runs (14 atoms, 160 k-points, spin-polarised): 10 s (bands at 38 k-points) and 18 s (bands at 63 k-points) on 16 vCPUs (Intel Xeon).", "PBEsol+U DFPT permittivity and Born charges with their ground state (14 atoms, 36 k-points, further k-points of its own for the field's response, spin-polarised): 36 s on 16 vCPUs (Intel Xeon).", "phonopy, phonon spectrum and thermal properties from given force constants (7 atoms): 2 s on 4 vCPUs (Intel Xeon).", "phonopy, phonon density of states from given force constants (7 atoms): 2 s on 4 vCPUs (Intel Xeon).", "phonopy, phonon dispersion from given force constants (7 atoms): 1 s on 4 vCPUs (Intel Xeon).", "Together these used 5.3 vCPU-hours."]}}